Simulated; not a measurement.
{"material": "amorphous As₁₅Sb₆S₆₂Se₁₇", "family": "infrared chalcogenide glasses", "design": {"base": "S", "second": "Sb", "second_percent": 6, "third": "Se", "third_percent": 17, "fourth": "As", "fourth_percent": 15}, "nominal_atomic_percent": {"As": 15.0, "S": 62.0, "Sb": 6.0, "Se": 17.0}, "method": "One cell of this glass, which learned potentials quenched from the melt and DFT then relaxed. One cell's values scatter about the glass's. The melts were cooled under a load, which was chosen to bring six trial glasses near their measured densities. So fast a quench leaves more disorder than a real glass has, and the composition may really crystallise or unmix. VASP then calculated the cells in r²SCAN+rVV10 at one k-point, without spin. A cell counts as relaxed if no force is over 0.15 eV/Å. A learned potential proposes how the ions follow a strain or a field, and directions in which it slides are pinned. That can leave one cell's modulus a fifth too high. The moduli are Voigt's averages, an upper bound. Neighbours are counted within 0.4 Å of the sum of their covalent radii but not across four-membered rings, and their means are over the atoms. The mean bond length averages each kind of bond's median. The formation energy is from the elements' crystals and molecules, whose runs had their own cutoff and k-meshes, with no correction. The electrons' responses are plain r²SCAN's. The spectrum is of independent electrons on a finer mesh, with the empty bands raised by HSE06's shift. Tauc's line is fitted where α is 100,000 to 400,000 per cm. The index is at 1550 nm, from that spectrum alone. The index leaves out the defects' absorption, below the Tauc gap or under 0.25 eV in r²SCAN. A nearly gapless cell's index can be a fifth from the others'.", "check_against_measurements": {"summary": "Against measurements on chalcogenide films and glasses, this method's mean error, and its root-mean-square error in a change, were: density 3% low and 4% (32 cases, and 1 with no value); Young's modulus 14% low and 20% (32 cases); index 7% high and 11% (18 cases); dielectric constant κ 4% high and 24% (8 cases, and 2 with no value); Tauc gap 22% low and 29% (27 cases). Over amorphous materials of all sorts, they were 1% high and 2% for 50 bond lengths, and 1% high and 13% for 53 coordination numbers. Between like materials the Tauc gap did no better than predicting no change. There were too few cases to judge dielectric constant κ. No formation energy or thermal conductivity was compared.", "properties": {"density": {"bar": "met", "least_change_taken_as_resolved": "10%"}, "Young's modulus": {"bar": "missed, with an error in a change of 20%, against a bar of 13% and 44% for predicting no change", "least_change_taken_as_resolved": "22%"}, "refractive index": {"bar": "missed, with an error in a change of 11%, against a bar of 3.5% and 22% for predicting no change", "least_change_taken_as_resolved": "13%"}, "mean bond length": {"bar": "missed, with an error in a change of 2.7% among films, against a bar of 2% and 22% for predicting no change", "least_change_taken_as_resolved": "4%"}, "mean coordination number": {"bar": "missed, with an error in a change of 13% (15% among films), against a bar of 10% and 69% for predicting no change", "least_change_taken_as_resolved": "17%"}}, "failed": {"Tauc gap, between like materials": "an error in a change of 29%, against a bar of 9% and 24% for predicting no change"}}, "atoms_in_the_cell": {"As": 16, "S": 63, "Sb": 6, "Se": 17}, "density_g_per_cm3": 3.118, "youngs_modulus_gpa": 14.576, "mean_coordination": 2.216, "mean_bond_length_angstrom": 2.282, "formation_energy_ev_per_atom": 0.023, "bulk_modulus_gpa": 11.129, "shear_modulus_gpa": 5.686, "failures": [], "structure_from_the_learned_potential": {"cubic_cell_side_angstrom": 14.059, "positions_angstrom": {"As": [[0.61, 5.566, 9.261], [6.645, 6.528, 3.146], [11.7, 3.284, 11.907], [6.512, 5.275, 14.023], [13.196, 4.193, 0.483], [6.381, 5.202, 7.454], [3.397, 6.565, 11.153], [1.705, 13.115, 8.221], [2.705, 3.983, 4.157], [12.583, 8.275, 10.682], [5.539, 11.319, 11.653], [5.501, 12.435, 6.841], [3.499, 1.906, 8.046], [13.498, 7.407, 1.452], [12.719, 13.792, 9.34], [2.449, 2.986, 1.029]], "S": [[12.737, 6.042, 10.442], [8.621, 5.716, 7.81], [1.923, 9.547, 9.836], [2.573, 11.658, 12.685], [2.114, 0.713, 0.845], [1.125, 2.403, 3.619], [3.391, 5.989, 13.469], [10.783, 8.154, 9.23], [8.045, 9.051, 12.036], [0.038, 11.859, 0.747], [8.184, 1.201, 6.062], [5.417, 4.457, 10.907], [10.379, 9.957, 8.387], [13.947, 3.441, 8.969], [12.819, 13.517, 4.138], [11.931, 0.301, 2.474], [13.565, 12.925, 7.496], [1.497, 0.252, 10.023], [8.225, 5.516, 4.307], [4.364, 11.197, 13.601], [10.9, 10.512, 5.103], [8.938, 2.216, 13.189], [9.184, 1.517, 4.326], [3.794, 7.055, 8.302], [11.106, 4.437, 13.776], [6.742, 2.688, 6.038], [9.323, 4.785, 9.494], [13.44, 13.201, 13.42], [1.164, 10.975, 3.522], [12.653, 10.033, 5.987], [10.71, 7.253, 5.685], [13.759, 2.871, 12.714], [11.956, 12.247, 12.369], [2.037, 4.814, 10.888], [12.07, 2.136, 6.17], [6.951, 5.529, 11.802], [3.783, 2.663, 13.221], [1.789, 5.618, 2.885], [4.126, 3.175, 2.527], [0.06, 6.121, 13.765], [1.897, 8.079, 5.368], [10.042, 2.989, 8.907], [7.364, 11.645, 5.823], [13.865, 5.065, 5.72], [5.895, 7.049, 8.616], [4.917, 10.486, 7.836], [10.823, 13.01, 1.426], [7.502, 8.65, 3.332], [6.528, 13.912, 13.335], [9.558, 12.877, 10.078], [10.677, 1.31, 12.629], [4.481, 10.313, 4.254], [3.07, 0.724, 13.076], [2.108, 0.752, 6.699], [6.132, 9.133, 11.331], [0.666, 9.002, 8.387], [11.161, 8.06, 12.513], [4.919, 6.518, 4.656], [10.529, 13.644, 8.465], [3.315, 5.314, 7.506], [1.747, 8.251, 11.417], [12.065, 6.008, 2.385], [5.002, 6.975, 0.171]], "Sb": [[3.168, 7.65, 3.307], [6.189, 9.457, 5.851], [2.415, 10.445, 5.643], [12.946, 3.443, 4.24], [12.04, 4.15, 7.536], [9.869, 7.4, 3.341]], "Se": [[7.914, 8.788, 0.183], [1.031, 10.322, 13.52], [6.255, 3.429, 9.171], [4.762, 1.653, 5.97], [12.888, 11.652, 10.482], [7.309, 1.401, 11.969], [0.928, 13.137, 3.804], [8.647, 11.006, 9.299], [11.055, 9.908, 3.002], [12.102, 9.049, 0.146], [7.532, 12.009, 12.816], [9.004, 12.567, 2.631], [8.558, 6.537, 0.342], [7.995, 0.621, 2.685], [4.349, 0.082, 9.517], [12.812, 7.777, 5.512], [6.523, 13.62, 8.695]]}}, "structure_relaxed_by_dft": {"cubic_cell_side_angstrom": 14.124, "positions_angstrom": {"As": [[0.477, 5.743, 9.401], [6.786, 6.62, 3.066], [11.747, 3.07, 11.949], [6.549, 5.166, 13.881], [13.056, 4.275, 0.478], [6.435, 5.158, 7.474], [3.258, 6.656, 11.358], [1.739, 13.374, 8.42], [2.832, 3.937, 4.032], [12.461, 8.277, 10.805], [5.456, 11.379, 11.746], [5.427, 12.544, 6.999], [3.618, 2.068, 8.043], [13.196, 7.549, 1.622], [12.67, 13.837, 9.399], [2.463, 2.824, 0.976]], "S": [[12.692, 6.013, 10.653], [8.708, 5.612, 7.694], [2.071, 9.611, 10.0], [2.531, 11.727, 12.805], [2.216, 0.526, 0.8], [1.288, 2.308, 3.521], [3.358, 5.888, 13.561], [10.64, 8.098, 9.402], [7.942, 9.098, 12.019], [14.104, 11.977, 0.78], [8.26, 1.342, 6.073], [5.361, 4.541, 10.784], [10.273, 9.838, 8.417], [0.048, 3.587, 8.896], [12.978, 13.465, 4.289], [12.09, 0.125, 2.6], [13.705, 12.993, 7.633], [1.376, 0.515, 10.169], [8.458, 5.582, 4.163], [4.33, 11.268, 13.719], [11.012, 10.562, 5.241], [8.87, 2.371, 13.033], [9.305, 1.584, 4.357], [3.966, 7.195, 8.459], [11.068, 4.518, 13.578], [6.75, 2.754, 5.909], [9.436, 4.712, 9.378], [13.421, 13.316, 13.513], [1.294, 10.987, 3.446], [12.791, 10.095, 6.098], [10.939, 7.24, 5.979], [13.819, 2.933, 12.932], [11.927, 12.376, 12.479], [1.95, 4.904, 10.944], [12.314, 2.12, 6.104], [6.834, 5.662, 11.698], [3.749, 2.524, 13.121], [1.92, 5.573, 2.773], [4.207, 3.055, 2.379], [13.964, 6.307, 14.023], [2.049, 8.016, 5.383], [10.287, 2.989, 8.787], [7.291, 11.878, 5.888], [14.014, 5.066, 5.503], [6.048, 7.085, 8.667], [4.984, 10.472, 7.939], [10.961, 12.865, 1.61], [7.79, 8.702, 3.315], [6.595, 14.011, 13.318], [9.531, 12.898, 10.012], [10.605, 1.271, 12.901], [4.597, 10.257, 4.26], [3.081, 0.594, 13.056], [2.099, 0.904, 6.827], [6.017, 9.185, 11.363], [1.029, 9.102, 8.411], [11.077, 8.236, 12.632], [5.115, 6.505, 4.632], [10.561, 13.615, 8.411], [3.349, 5.46, 7.825], [1.668, 8.336, 11.56], [11.452, 6.176, 2.245], [4.985, 6.795, 0.231]], "Sb": [[3.309, 7.613, 3.304], [6.283, 9.613, 6.001], [2.481, 10.426, 5.567], [13.133, 3.339, 4.108], [12.297, 4.182, 7.396], [9.984, 7.541, 3.729]], "Se": [[7.889, 8.753, 0.088], [0.943, 10.434, 13.635], [6.327, 3.405, 9.178], [4.821, 1.609, 5.989], [12.846, 11.735, 10.585], [7.316, 1.365, 11.847], [1.01, 13.131, 3.885], [8.599, 11.027, 9.222], [11.132, 9.921, 3.133], [12.07, 9.227, 0.186], [7.513, 12.04, 12.82], [9.045, 12.618, 2.73], [8.52, 6.49, 0.255], [8.196, 0.662, 2.664], [4.363, 0.294, 9.64], [12.99, 7.848, 5.595], [6.489, 13.716, 8.832]]}}, "run_times": ["melt and quench on a learned NEP in LAMMPS, and an anneal on PET-MAD-S 1.6, 6 runs (98 to 102 atoms): 876 to 1,214 s each on 4 vCPUs (AMD EPYC, Intel Xeon).", "r²SCAN+rVV10 relaxation in VASP, 6 runs (98 to 102 atoms): 852 to 2,807 s each on 16 vCPUs (AMD EPYC).", "r²SCAN response to a field in VASP, 2 runs (98 atoms): 1,120 to 3,009 s each on 16 vCPUs (AMD EPYC, Intel Xeon).", "r²SCAN+rVV10 force constants in VASP, 2 runs (98 atoms): 555 to 764 s each on 16 vCPUs (AMD EPYC).", "r²SCAN+rVV10 elastic constants in VASP, 6 runs (98 to 102 atoms): 629 to 1,572 s each on 16 vCPUs (AMD EPYC, Intel Xeon).", "HSE06 levels in VASP, 4 runs (98 to 102 atoms): 156 to 414 s each on 16 vCPUs (AMD EPYC, Intel Xeon).", "r²SCAN optical spectrum in VASP, 4 runs (98 to 102 atoms): 546 to 1,190 s each on 16 vCPUs (AMD EPYC, Intel Xeon).", "r²SCAN response to a field in VASP, with no result, 2 runs: 91 to 102 s each on 16 vCPUs (AMD EPYC, Intel Xeon)."]}